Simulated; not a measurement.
{"formula": "KLiBe2As2", "space_group": "P-3m1", "property": "effective masses", "method": {"name": "r²SCAN without spin–orbit coupling or phonons, as the bare bands' conductivity masses, averaged over each edge's carriers at 300 K", "program": "The DFT code and BoltzTraP2 26.3.1", "known_error": "In our tests against HSE06 with spin–orbit coupling, r²SCAN's mean masses were 8% off for the electrons of 12 semiconductors and 13% off for the holes of nine, which were mostly too light."}, "notes": ["A carrier's mass is the harmonic mean over directions.", "The distance to the next band is the least at one k-point, among the states within 0.1 eV of the edge.", "Spin–orbit coupling splits a degenerate valence top, and can make the holes' density-of-states mass lighter.", "Coordinates of k are in the reciprocal axes of the conventional cell.", "The remaining notes are on the crystal's structure and ground state.", "The gap in r²SCAN is typically 20 to 30% too narrow, by our tests."], "values": {"electron_mass_mₑ": 0.62, "electron_masses_by_direction_mₑ": {"in the ab plane": 0.55, "along c": 0.87}, "electron_density_of_states_mass_mₑ": 2.4, "effective_density_of_conduction_states_at_300_K_per_cm3": 9.4e+19, "conduction_bottom_at": "near k = (0.45, 0, 0.2)", "distance_to_the_next_conduction_band_eV": 0.7, "hole_mass_mₑ": 0.53, "hole_masses_by_direction_mₑ": {"in the ab plane": 0.36, "along c": 12}, "hole_density_of_states_mass_mₑ": 1.5, "effective_density_of_valence_states_at_300_K_per_cm3": 4.4e+19, "valence_top_at": "Γ", "distance_to_the_next_valence_band_eV": 0.0}, "structure": {"cell": {"a": 3.821, "c": 8.947}, "sites": [["K", "1a", 0, 0, 0], ["Li", "1b", 0, 0, 0.5], ["Be", "2d", "1/3", "2/3", 0.3023], ["As", "2d", "1/3", "2/3", 0.7094]], "relaxed_in": "r²SCAN", "starting_structure": "a calculated one from the Alexandria database"}, "ground_state": {"method": "r²SCAN", "program": "dft", "energy_above_hull_meV_per_atom": 25, "magnetic_order": "none"}, "notes_on_the_results": {"notes": ["Two bands meet at the valence top, to within 5 meV."]}, "run_times": {"this_property": ["r²SCAN single point with band energies, 6 runs (6 atoms, 72 k-points): from 3 s (bands at 1 k-point) to 7 s (bands at 320 k-points) on 4 vCPUs (AMD EPYC), summing to 30 s.", "BoltzTraP2, band interpolation and Boltzmann transport (6 atoms, 6 bands, 557 irreducible k-points): 8 s on 4 vCPUs (AMD EPYC).", "Together these used 2.5 vCPU-minutes."]}}